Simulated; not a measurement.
{"material": "amorphous SiO₂/largely crystalline HfO₂ with an oxide layer of 75% Ho and 25% Nb", "family": "dipole layers between amorphous silica and largely crystalline hafnia", "design": {"dopant": "Nb", "codopant": "Ho", "share": 75}, "added_cations_1e14_per_cm2": {"Ho": 5.44, "Nb": 1.81}, "method": "Learned potentials made this structure. NEP89 quenched the two films, and PET-MAD relaxed them, and then, with every mass set to 25 u, melted the middle of the stack at 5000 K, held it at 3200 K for 4.5 ps, cooled it to 1400 K in 9 ps and then to 100 K, and relaxed it. r²SCAN in our DFT code at 500 eV (PAW, Γ point, dipole correction) then relaxed it for up to 12 steps, towards 0.12 eV/Å. Atoms tagged 0 stayed where the potentials put them, and those tagged 2 moved as one body. The undoped stacks' and crystalline oxides' values were calculated beforehand in our DFT code, with the same PAW files. A threshold shift is the vacuum step of a blank, which is the same stack with a layer of HfO₂, less this stack's. The learned potential is poor for open 4f shells, so it melted Y in place of Ho, and only the DFT relaxation tells the two apart. There Ho is trivalent, with its 4f electrons held in the core, so their levels are left out of the gap.", "check_against_measurements": "This method missed its check: for six elements, differences between mean shifts were 0.32 V off, where 0.25 was allowed and predicting no change gives 0.44. That supports a large change's direction, and not its size. The other quantities are unchecked. No measured shift was compared for Ho. No measured shift was compared for Nb.", "limits": "There is no silicon channel, gate metal or fixed charge, and the layer was put at the interface by hand. The potentials have no explicit long-range electrostatics. PET-MAD's energies favour large dipoles more than r²SCAN's do, so it probably exaggerates differences between layers. The slab's free faces can set its gap. The melt's height is fixed by an assumed volume for each oxide, which the added thickness mostly repeats.", "note": "This is one small glass. Its step scatters from glass to glass by 0.6 to 1.2 V, depending on the layer, so only the mean of many is a prediction. A state's shares are as our DFT code divides it among the atoms, and another division would give other shares.", "caution": "Some of these results are doubtful; see the notes after them.", "zero_of_the_shifts": "The blank only adds HfO₂ to HfO₂, which should shift nothing, yet its vacuum step lies 0.26 ± 0.05 V from that of the stack with no layer, for an unknown cause. So the zero of these shifts is unsure by about that much, and those from the blank were mostly more negative than the measured ones.", "threshold_shift_of_all_cells_V": {"mean": -0.393, "standard_error": 0.077, "cells": 127, "mean_from_the_stack_with_no_layer": -0.137}, "r2SCAN": {"vacuum_step_hafnia_less_silica_eV": 0.222, "slab_gap_eV": 3.216, "highest_filled_state_shares": {"Si": 0.0, "O": 0.95, "Hf": 0.05, "Nb": 0.0, "Ho": 0.0}, "lowest_empty_state_shares": {"Si": 0.43, "O": 0.55, "Hf": 0.0, "Nb": 0.0, "Ho": 0.01}, "threshold_shift_V": -2.244, "largest_force_left_eV_per_angstrom": 0.837, "dopants": {"Ho": {"effective_coordination_number": 4.95, "oxygen_bond_angstrom": 2.226, "share_of_its_oxygens_on_Si": 0.5, "share_of_its_oxygens_on_Hf": 0.5}, "Nb": {"effective_coordination_number": 5.02, "oxygen_bond_angstrom": 1.94, "share_of_its_oxygens_on_Si": 0.27, "share_of_its_oxygens_on_Hf": 0.73}}, "Si_O_Si_bridges": 40, "oxygens_on_one_Si": 15, "O_O_bonds": 0}, "structure_from_the_learned_potentials": {"cell_angstrom": [10.5, 10.5, 29.0], "elements": "Si O Si O Si O Si Si O O O Si O Si O O O Si O O O O Si O Si O O O O Si O O O O O O Si Si Si Si Si O O O O O Si O O O O O O O O O Si O O O Si Si O O O Si O Si O O Si Si O O Hf Hf O O Hf O Hf O O O O Hf Hf O Hf O Hf O O Hf O O O O O Hf O Hf O O O O Hf O O O O Hf O O Hf O O Hf Hf O O Hf O Hf Hf O Hf O O O Hf O O O Hf O O O O O O Hf Hf O Nb O Ho Ho O O Ho O Ho O O O Ho O O O O O O O Ho Nb", "tags": "0101000011111101111111011001100100101110100001111000001000010100110100101212211221211221122211122111212111112212111122111222121212212212221212221111111111111111111111", "positions_angstrom": [[3.743, 9.258, 7.122], [5.565, 3.067, 10.954], [0.996, 9.025, 6.281], [4.06, 0.97, 10.406], [5.669, 6.847, 7.288], [3.729, 0.395, 7.336], [1.188, 6.043, 5.961], [9.689, 3.949, 5.73], [7.86, 4.541, 12.203], [1.261, 8.213, 12.325], [5.478, 2.342, 14.407], [8.707, 1.532, 9.044], [1.14, 7.373, 9.873], [1.601, 4.116, 10.861], [6.398, 7.084, 8.713], [10.094, 6.143, 11.786], [1.186, 10.428, 15.096], [6.322, 4.485, 11.302], [0.444, 4.474, 9.683], [8.929, 1.977, 10.47], [5.335, 5.499, 11.996], [0.964, 3.156, 11.982], [3.985, 4.706, 6.083], [6.33, 10.282, 14.884], [7.624, 1.051, 17.011], [5.349, 4.508, 5.157], [6.988, 3.467, 6.99], [7.698, 1.345, 13.24], [9.521, 9.923, 18.3], [10.188, 5.199, 8.396], [9.614, 4.097, 7.357], [0.016, 0.136, 12.577], [8.946, 6.193, 8.68], [3.477, 3.138, 6.321], [2.064, 5.624, 11.534], [4.702, 2.614, 8.403], [4.095, 10.415, 11.672], [8.547, 6.121, 12.325], [4.32, 2.536, 10.016], [4.295, 1.884, 7.018], [6.23, 1.006, 13.801], [2.595, 9.152, 5.973], [4.532, 5.652, 7.333], [8.241, 4.316, 5.024], [0.747, 9.041, 7.891], [2.97, 3.449, 10.242], [0.981, 6.859, 11.406], [7.815, 6.935, 11.069], [8.644, 6.616, 13.844], [8.18, 1.117, 5.986], [0.695, 7.567, 5.614], [9.844, 1.242, 7.996], [0.072, 10.287, 5.792], [0.232, 5.026, 5.144], [1.418, 9.884, 10.277], [2.716, 5.594, 5.558], [6.854, 4.629, 5.839], [5.634, 1.477, 6.206], [7.288, 1.22, 8.397], [5.24, 0.463, 12.636], [9.772, 1.103, 6.344], [6.137, 8.693, 15.259], [5.046, 8.304, 6.786], [3.22, 8.6, 8.515], [6.959, 4.836, 9.827], [7.554, 6.319, 9.56], [6.85, 6.189, 6.349], [1.702, 8.721, 9.16], [0.929, 5.877, 7.572], [10.278, 2.436, 5.546], [1.257, 9.852, 11.908], [7.044, 1.832, 6.901], [4.74, 4.699, 16.357], [3.05, 3.094, 21.963], [8.99, 6.762, 15.949], [1.801, 6.586, 23.549], [5.904, 4.84, 23.973], [6.105, 3.246, 19.194], [2.786, 10.123, 19.852], [0.654, 4.837, 23.976], [1.802, 3.088, 23.549], [4.11, 1.297, 20.358], [8.299, 3.088, 21.963], [7.003, 8.329, 19.694], [6.918, 10.357, 17.991], [9.713, 8.336, 22.445], [7.051, 3.088, 23.55], [0.591, 2.866, 17.502], [2.656, 3.392, 19.805], [0.657, 8.337, 23.97], [4.464, 8.34, 22.445], [5.578, 10.09, 22.16], [1.59, 4.94, 20.29], [2.758, 5.691, 16.273], [0.732, 5.383, 15.818], [0.656, 1.339, 23.972], [8.298, 6.591, 21.963], [5.744, 7.907, 13.941], [1.675, 1.53, 19.745], [0.284, 8.296, 18.369], [3.097, 4.842, 23.921], [5.158, 4.807, 18.379], [0.327, 6.585, 22.16], [3.497, 1.026, 15.653], [1.997, 7.308, 17.536], [9.576, 1.232, 20.261], [5.386, 8.509, 18.526], [9.53, 8.298, 20.262], [0.329, 3.089, 22.159], [3.048, 10.088, 21.962], [6.907, 1.068, 20.21], [9.714, 4.836, 22.446], [1.507, 10.08, 18.042], [4.226, 4.817, 20.293], [8.155, 10.034, 19.841], [2.861, 4.901, 18.215], [8.348, 1.342, 23.921], [1.8, 10.087, 23.546], [0.122, 1.14, 18.504], [8.627, 1.984, 17.938], [1.66, 8.273, 19.915], [9.714, 1.339, 22.445], [5.906, 1.338, 23.975], [7.05, 6.589, 23.548], [5.452, 1.369, 18.851], [3.098, 8.338, 23.92], [2.778, 6.506, 19.727], [3.098, 1.34, 23.914], [4.203, 8.486, 20.266], [8.345, 4.84, 23.918], [4.464, 4.84, 22.446], [9.249, 4.891, 20.322], [8.349, 8.339, 23.921], [8.298, 10.09, 21.964], [8.327, 6.573, 19.782], [5.577, 3.089, 22.161], [3.048, 6.589, 21.963], [5.906, 8.341, 23.972], [3.076, 7.111, 14.92], [0.325, 10.088, 22.159], [8.723, 4.649, 16.212], [4.466, 1.338, 22.444], [7.052, 10.089, 23.55], [5.577, 6.591, 22.158], [10.328, 3.785, 16.069], [10.34, 8.199, 16.022], [1.924, 1.693, 14.15], [9.699, 9.821, 14.681], [7.534, 8.104, 15.905], [5.014, 8.622, 16.444], [9.308, 2.515, 12.537], [9.391, 6.817, 18.024], [4.181, 7.112, 12.866], [2.748, 3.546, 15.28], [4.161, 10.162, 18.338], [6.215, 1.899, 16.844], [8.108, 3.089, 19.808], [4.477, 6.772, 18.416], [2.599, 0.176, 12.465], [4.083, 8.84, 11.47], [3.973, 2.661, 17.971], [6.923, 5.68, 18.736], [8.62, 0.64, 15.85], [10.39, 2.708, 14.525], [2.723, 9.26, 16.222], [4.374, 2.672, 15.984]]}, "structure_after_r2SCAN": {"cell_angstrom": [10.5, 10.5, 29.0], "elements": "Si O Si O Si O Si Si O O O Si O Si O O O Si O O O O Si O Si O O O O Si O O O O O O Si Si Si Si Si O O O O O Si O O O O O O O O O Si O O O Si Si O O O Si O Si O O Si Si O O Hf Hf O O Hf O Hf O O O O Hf Hf O Hf O Hf O O Hf O O O O O Hf O Hf O O O O Hf O O O O Hf O O Hf O O Hf Hf O O Hf O Hf Hf O Hf O O O Hf O O O Hf O O O O O O Hf Hf O Nb O Ho Ho O O Ho O Ho O O O Ho O O O O O O O Ho Nb", "tags": "0101000011111101111111011001100100101110100001111000001000010100110100101212211221211221122211122111212111112212111122111222121212212212221212221111111111111111111111", "positions_angstrom": [[3.743, 9.258, 7.122], [5.532, 2.984, 10.893], [0.996, 9.025, 6.281], [3.844, 1.0, 10.268], [5.669, 6.847, 7.288], [3.729, 0.395, 7.336], [1.188, 6.043, 5.961], [9.689, 3.949, 5.73], [7.863, 4.438, 12.081], [1.014, 8.257, 12.261], [5.576, 2.636, 13.839], [8.711, 1.604, 9.045], [1.195, 7.35, 9.86], [1.585, 4.127, 10.838], [6.398, 7.084, 8.713], [10.051, 6.08, 11.629], [1.254, 10.858, 14.977], [6.34, 4.371, 11.222], [0.461, 4.473, 9.648], [9.051, 2.264, 10.358], [5.379, 5.429, 11.885], [0.981, 3.087, 11.907], [3.985, 4.706, 6.083], [6.369, 10.59, 14.526], [7.902, 1.594, 16.283], [5.349, 4.508, 5.157], [6.988, 3.467, 6.99], [7.443, 1.356, 12.421], [9.841, 10.283, 17.579], [10.188, 5.199, 8.396], [9.614, 4.097, 7.357], [-0.18, 0.172, 12.45], [8.946, 6.193, 8.68], [3.477, 3.138, 6.321], [2.011, 5.614, 11.551], [4.702, 2.614, 8.403], [3.834, 10.432, 11.509], [8.521, 6.007, 12.187], [4.257, 2.548, 9.978], [4.295, 1.884, 7.018], [6.145, 1.166, 13.321], [2.595, 9.152, 5.973], [4.532, 5.652, 7.333], [8.241, 4.316, 5.024], [0.747, 9.041, 7.891], [2.972, 3.523, 10.208], [0.938, 6.85, 11.385], [7.753, 6.872, 11.008], [8.627, 6.471, 13.688], [8.18, 1.117, 5.986], [0.695, 7.567, 5.614], [9.844, 1.242, 7.996], [0.072, 10.287, 5.792], [0.232, 5.026, 5.144], [1.287, 9.899, 10.203], [2.716, 5.594, 5.558], [6.854, 4.629, 5.839], [5.634, 1.477, 6.206], [7.288, 1.22, 8.397], [4.916, 0.477, 12.522], [9.772, 1.103, 6.344], [6.436, 8.967, 14.772], [5.046, 8.304, 6.786], [3.22, 8.6, 8.515], [6.942, 4.759, 9.728], [7.532, 6.249, 9.516], [6.85, 6.189, 6.349], [1.7, 8.712, 9.158], [0.929, 5.877, 7.572], [10.278, 2.436, 5.546], [1.072, 9.866, 11.818], [7.044, 1.832, 6.901], [4.928, 5.031, 15.798], [3.27, 3.431, 21.368], [9.192, 6.943, 15.598], [2.021, 6.923, 22.955], [6.124, 5.177, 23.378], [6.539, 3.741, 18.49], [3.157, 10.401, 19.293], [0.875, 5.174, 23.381], [2.022, 3.425, 22.955], [4.446, 1.594, 19.744], [8.52, 3.424, 21.369], [7.213, 8.869, 19.25], [7.362, 10.935, 17.342], [9.933, 8.673, 21.85], [7.272, 3.425, 22.955], [1.037, 3.292, 17.31], [2.808, 3.684, 19.202], [0.877, 8.674, 23.375], [4.684, 8.677, 21.85], [5.799, 10.427, 21.565], [1.7, 5.202, 19.71], [2.748, 5.985, 15.817], [0.701, 5.588, 15.526], [0.877, 1.675, 23.378], [8.518, 6.928, 21.368], [6.041, 8.168, 13.456], [1.985, 1.737, 19.278], [0.521, 8.585, 17.84], [3.318, 5.178, 23.327], [5.305, 5.185, 17.817], [0.547, 6.922, 21.565], [3.674, 1.375, 15.186], [2.052, 7.454, 17.117], [9.861, 1.56, 19.599], [5.648, 8.538, 18.029], [9.722, 8.677, 19.668], [0.549, 3.425, 21.564], [3.268, 10.424, 21.367], [7.218, 1.502, 19.609], [9.934, 5.173, 21.852], [1.892, 10.346, 17.563], [4.404, 5.109, 19.706], [8.447, 10.446, 19.206], [3.064, 5.088, 17.659], [8.569, 1.679, 23.326], [2.02, 10.424, 22.952], [0.541, 1.42, 17.947], [9.123, 2.453, 17.097], [1.877, 8.602, 19.413], [9.934, 1.676, 21.851], [6.126, 1.675, 23.38], [7.27, 6.926, 22.954], [5.795, 1.743, 18.244], [3.319, 8.675, 23.325], [2.859, 6.782, 19.197], [3.318, 1.677, 23.32], [4.464, 8.75, 19.716], [8.566, 5.176, 23.323], [4.684, 5.176, 21.851], [9.281, 5.284, 19.676], [8.569, 8.676, 23.327], [8.518, 10.427, 21.369], [8.414, 7.035, 19.256], [5.798, 3.426, 21.566], [3.269, 6.926, 21.368], [6.127, 8.678, 23.378], [3.252, 7.29, 14.443], [0.545, 10.424, 21.565], [8.739, 4.936, 16.178], [4.686, 1.675, 21.849], [7.272, 10.426, 22.956], [5.798, 6.927, 21.564], [10.299, 3.991, 15.979], [10.612, 8.3, 15.619], [1.966, 2.062, 13.859], [9.84, 9.99, 14.602], [7.974, 8.594, 15.287], [5.361, 8.744, 15.973], [9.217, 2.375, 12.552], [9.556, 7.149, 17.622], [4.415, 7.2, 12.62], [2.91, 3.874, 14.803], [4.563, 10.4, 17.751], [6.494, 2.426, 16.224], [8.48, 3.37, 19.201], [4.373, 7.056, 17.822], [2.392, 0.198, 12.359], [3.85, 8.864, 11.262], [4.278, 2.972, 17.422], [6.782, 6.689, 18.043], [8.65, 1.26, 14.904], [10.477, 3.052, 14.385], [3.161, 9.883, 15.846], [4.593, 3.107, 15.435]]}, "notes_on_the_results": {"known_limit": "Where our DFT code holds a lanthanide's 4f shell in the core, it uses pslibrary's PAW files with an added f projector. That projector was set by agreement with VASP, so a repeat in VASP isn't wholly independent. "}, "run_times": ["melt and quench of 2 cells with the learned potential PET-MAD, 64 runs (166 atoms): 2,017 to 4,886 s each on 4 vCPUs (AMD EPYC, Intel Xeon).", "r²SCAN relaxation in our DFT code, 128 runs (166 atoms): 128 to 1,450 s each on 16 vCPUs (AMD EPYC, Intel Xeon).", "HSE06 single point in our DFT code, 4 runs (166 atoms): 413 to 630 s each on 16 vCPUs (AMD EPYC)."]}